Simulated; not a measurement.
{"material": "amorphous Si₃₇Ti₃₂Nb₃₁ oxide", "family": "optical oxide films and glasses", "design": {"base": "Ti", "second": "Nb", "second_percent": 31, "third": "Si", "third_percent": 37, "fourth": null, "fourth_percent": 0}, "nominal_atomic_percent": {"Nb": 9.83, "O": 68.3, "Si": 11.73, "Ti": 10.14}, "method": "One cell of this glass, which learned potentials quenched from the melt and DFT then relaxed. One cell's values scatter about the glass's. Springs kept the hot anions from pairing. So fast a quench leaves more disorder than a real glass has, and the composition may really crystallise or unmix. VASP then calculated the cells in r²SCAN+rVV10 at one k-point, without spin. A cell counts as relaxed if no force is over 0.15 eV/Å. A learned potential proposes how the ions follow a strain or a field, and directions in which it slides are pinned. That can leave one cell's modulus a fifth too high. The moduli are Voigt's averages, an upper bound. Neighbours are counted within 1.32 times the cation's usual distance to its three nearest anions, and their means are over the cations. The mean bond length averages each kind of bond's median. The formation energy is from the elements' crystals and molecules, whose runs had their own cutoff and k-meshes, with no correction. The electrons' responses are plain r²SCAN's. The spectrum is of independent electrons on a finer mesh, with the empty bands raised by HSE06's shift. Tauc's line is fitted where α is 30,000 to 200,000 per cm, and no gap is given where it ends well below the cells' lowest transitions. The index is at 633 nm, from ε∞ in a finite field, with that spectrum's dispersion.", "check_against_measurements": {"summary": "Against measurements on dense films and bulk glasses of oxides and oxynitrides, this method's mean error, and its root-mean-square error in a change, were: density 1% low and 5% (45 cases); Young's modulus 18% low and 21% (29 cases); index 1% high and 3% (34 cases); dielectric constant κ 3% low and 37% (76 cases); Tauc gap 13% low and 23% (31 cases, and 1 with no value). Over amorphous materials of all sorts, they were 1% high and 2% for 50 bond lengths, and 1% high and 13% for 53 coordination numbers. No formation energy or thermal conductivity was compared.", "properties": {"density": {"bar": "met", "least_change_taken_as_resolved": "12%"}, "Young's modulus": {"bar": "missed, with an error in a change of 21% (23% among films), against a bar of 11% and 64% for predicting no change", "least_change_taken_as_resolved": "26%"}, "refractive index": {"bar": "missed, with an error in a change of 4.1% among films, against a bar of 3.5% and 19% for predicting no change", "least_change_taken_as_resolved": "7%"}, "dielectric constant κ": {"bar": "missed, with an error in a change of 37% (45% among films), against a bar of 15% and 90% for predicting no change", "least_change_taken_as_resolved": "57%"}, "Tauc gap": {"bar": "missed, with an error in a change of 23%, against a bar of 9% and 39% for predicting no change", "least_change_taken_as_resolved": "26%"}, "mean bond length": {"bar": "missed, with an error in a change of 2.7% among films, against a bar of 2% and 22% for predicting no change", "least_change_taken_as_resolved": "4%"}, "mean coordination number": {"bar": "missed, with an error in a change of 13% (15% among films), against a bar of 10% and 69% for predicting no change", "least_change_taken_as_resolved": "17%"}}}, "atoms_in_the_cell": {"Nb": 10, "O": 69, "Si": 12, "Ti": 10}, "density_g_per_cm3": 3.507, "youngs_modulus_gpa": 78.09, "mean_coordination": 4.75, "mean_bond_length_angstrom": 1.82, "formation_energy_ev_per_atom": -3.01, "static_dielectric_constant": 14.808, "refractive_index": 1.994, "tauc_gap_ev": 4.383, "bulk_modulus_gpa": 53.508, "shear_modulus_gpa": 31.068, "electronic_dielectric_constant": 3.8, "hse06_gap_between_levels_at_gamma_ev": 4.404, "failures": [], "structure_from_the_learned_potential": {"cubic_cell_side_angstrom": 11.076, "positions_angstrom": {"Nb": [[6.22, 7.136, 2.78], [9.111, 0.879, 10.454], [10.914, 9.018, 9.202], [0.157, 8.725, 3.881], [1.208, 4.681, 1.769], [5.124, 0.653, 6.676], [2.212, 0.201, 9.08], [7.418, 5.375, 9.956], [7.662, 9.922, 4.663], [4.074, 2.154, 0.876]], "O": [[3.932, 1.199, 2.566], [1.453, 9.994, 10.545], [6.262, 5.428, 3.274], [7.629, 4.062, 8.571], [3.906, 3.398, 10.471], [10.913, 5.848, 7.02], [10.411, 8.477, 2.292], [5.986, 2.159, 7.472], [5.685, 7.49, 7.321], [5.59, 5.454, 9.911], [7.04, 3.729, 4.938], [9.826, 8.377, 10.712], [7.928, 10.644, 0.245], [1.136, 10.208, 8.085], [10.479, 7.687, 5.12], [3.616, 9.855, 4.006], [5.495, 9.146, 10.756], [3.202, 0.487, 10.962], [1.216, 1.742, 9.2], [3.495, 7.878, 5.785], [4.764, 3.857, 1.682], [4.079, 3.674, 4.435], [5.692, 1.286, 0.567], [9.716, 3.464, 5.127], [2.674, 6.053, 8.009], [1.922, 2.04, 4.241], [7.247, 4.154, 0.307], [7.973, 7.359, 1.954], [1.152, 7.628, 9.415], [2.057, 2.697, 1.359], [8.536, 2.12, 7.068], [1.004, 10.51, 4.47], [2.626, 5.352, 0.791], [9.871, 10.745, 9.302], [10.907, 3.17, 7.49], [1.729, 4.567, 3.564], [5.004, 9.847, 6.714], [8.638, 5.818, 5.245], [2.061, 4.005, 6.119], [5.202, 6.957, 1.078], [10.634, 1.136, 5.934], [7.478, 7.287, 10.484], [10.788, 0.817, 0.451], [6.449, 2.15, 2.964], [8.497, 2.0, 1.112], [3.394, 8.583, 8.287], [9.647, 10.185, 4.54], [7.626, 1.511, 9.41], [10.525, 1.239, 3.231], [6.595, 8.473, 4.086], [6.861, 0.125, 5.682], [0.027, 6.097, 1.667], [8.671, 4.388, 2.917], [8.015, 8.514, 6.198], [1.736, 11.027, 2.04], [1.856, 7.943, 3.718], [4.386, 7.383, 3.39], [3.336, 9.064, 1.074], [10.785, 3.418, 1.441], [3.729, 0.609, 8.091], [4.091, 1.072, 5.298], [10.158, 8.321, 7.776], [1.008, 4.336, 9.271], [9.226, 5.496, 0.106], [7.444, 10.706, 2.982], [8.096, 6.664, 7.938], [7.283, 9.216, 8.608], [9.906, 2.712, 9.927], [3.603, 7.126, 10.32]], "Si": [[3.373, 8.274, 4.216], [2.416, 10.359, 0.73], [7.227, 7.988, 7.524], [4.396, 8.121, 0.262], [2.66, 7.312, 9.004], [7.416, 2.512, 8.16], [2.462, 3.529, 4.626], [10.736, 0.366, 4.548], [9.92, 2.499, 6.389], [4.384, 8.407, 7.009], [0.156, 2.987, 9.099], [8.486, 4.371, 4.558]], "Ti": [[9.49, 6.838, 6.519], [4.342, 4.953, 0.19], [0.503, 1.622, 1.767], [5.707, 3.658, 3.663], [1.307, 4.935, 7.506], [7.287, 9.06, 10.391], [2.902, 0.45, 3.807], [8.895, 3.916, 1.207], [9.577, 7.185, 1.017], [7.087, 0.992, 1.755]]}}, "structure_relaxed_by_dft": {"cubic_cell_side_angstrom": 11.049, "positions_angstrom": {"Nb": [[6.219, 7.12, 2.779], [9.104, 0.87, 10.451], [10.915, 8.99, 9.157], [0.158, 8.723, 3.854], [1.209, 4.69, 1.766], [5.096, 0.639, 6.66], [2.199, 0.225, 9.072], [7.456, 5.429, 9.891], [7.657, 9.889, 4.678], [4.082, 2.142, 0.897]], "O": [[3.932, 1.152, 2.552], [1.426, 9.949, 10.516], [6.263, 5.39, 3.245], [7.604, 4.056, 8.55], [3.896, 3.366, 10.412], [10.93, 5.853, 7.005], [10.376, 8.535, 2.268], [5.969, 2.138, 7.46], [5.664, 7.439, 7.244], [5.623, 5.498, 9.902], [7.03, 3.69, 4.94], [9.897, 8.336, 10.676], [7.913, 10.601, 0.251], [1.152, 10.183, 8.056], [10.443, 7.64, 5.061], [3.616, 9.802, 3.976], [5.389, 9.18, 10.624], [3.159, 0.491, 10.941], [1.174, 1.751, 9.186], [3.432, 7.831, 5.758], [4.762, 3.842, 1.639], [4.039, 3.694, 4.417], [5.674, 1.236, 0.549], [9.706, 3.441, 5.122], [2.739, 5.962, 8.01], [1.904, 2.028, 4.205], [7.244, 4.15, 0.274], [7.982, 7.315, 1.988], [1.155, 7.565, 9.337], [2.072, 2.707, 1.385], [8.52, 2.094, 7.062], [1.032, 10.488, 4.485], [2.637, 5.332, 0.787], [9.858, 10.717, 9.293], [10.842, 3.208, 7.529], [1.68, 4.57, 3.572], [4.951, 9.809, 6.646], [8.61, 5.783, 5.258], [2.02, 3.942, 6.127], [5.246, 7.037, 1.078], [10.67, 1.151, 5.972], [7.481, 7.369, 10.464], [10.784, 0.837, 0.465], [6.412, 2.16, 2.935], [8.476, 1.977, 1.136], [3.401, 8.52, 8.262], [9.644, 10.167, 4.582], [7.619, 1.503, 9.406], [10.491, 1.237, 3.258], [6.546, 8.483, 4.082], [6.85, 0.119, 5.686], [0.025, 6.117, 1.655], [8.656, 4.359, 2.901], [8.007, 8.445, 6.16], [1.711, 10.994, 2.054], [1.836, 7.917, 3.661], [4.373, 7.298, 3.39], [3.311, 9.046, 1.087], [10.778, 3.426, 1.443], [3.713, 0.6, 8.071], [4.078, 1.089, 5.271], [10.112, 8.302, 7.734], [0.992, 4.358, 9.31], [9.195, 5.511, 0.063], [7.447, 10.685, 2.991], [8.067, 6.641, 7.963], [7.215, 9.221, 8.518], [9.857, 2.746, 9.98], [3.587, 7.088, 10.317]], "Si": [[3.355, 8.219, 4.181], [2.376, 10.33, 0.735], [7.195, 7.945, 7.486], [4.37, 8.127, 0.252], [2.672, 7.247, 8.975], [7.399, 2.502, 8.149], [2.427, 3.521, 4.617], [10.738, 0.377, 4.583], [9.907, 2.501, 6.404], [4.357, 8.36, 6.959], [0.13, 3.013, 9.134], [8.474, 4.344, 4.543]], "Ti": [[9.5, 6.833, 6.487], [4.331, 4.914, 0.129], [0.508, 1.642, 1.804], [5.691, 3.659, 3.683], [1.317, 4.907, 7.518], [7.183, 9.112, 10.306], [2.9, 0.428, 3.814], [8.856, 3.899, 1.166], [9.58, 7.192, 1.018], [7.063, 0.977, 1.768]]}}, "run_times": ["melt and quench on the learned potential PET-MAD-S 1.6 (with VASP's single points, to correct its pressure), 6 runs (98 to 104 atoms): 3,798 to 6,524 s each on 4 vCPUs (AMD EPYC, Intel Xeon).", "r²SCAN+rVV10 relaxation in VASP, 6 runs (98 to 104 atoms): 322 to 2,113 s each on 16 vCPUs (AMD EPYC, Intel Xeon).", "r²SCAN response to a field in VASP, 4 runs (101 to 104 atoms): 1,198 to 3,735 s each on 16 vCPUs (AMD EPYC, Intel Xeon).", "r²SCAN+rVV10 force constants in VASP, 4 runs (101 to 104 atoms): 598 to 1,355 s each on 16 vCPUs (AMD EPYC).", "r²SCAN+rVV10 elastic constants in VASP, 6 runs (98 to 104 atoms): 864 to 1,711 s each on 16 vCPUs (AMD EPYC, Intel Xeon).", "HSE06 levels in VASP, 4 runs (101 to 104 atoms): 181 to 373 s each on 16 vCPUs (AMD EPYC, Intel Xeon).", "r²SCAN optical spectrum in VASP, 4 runs (101 to 104 atoms): 536 to 1,890 s each on 16 vCPUs (AMD EPYC, Intel Xeon).", "r²SCAN response to a field in VASP (again, by damped steps, as the Born charges had missed their sum rule) (101 atoms): 3,184 s on 16 vCPUs (AMD EPYC)."]}